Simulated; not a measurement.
{"formula": "Ba2CaSnS4", "space_group": "P2/m", "property": "orbital make-up of the electronic states", "method": {"name": "r²SCAN+rVV10, with Löwdin's projections of the states", "program": "our DFT code", "known_error": "In our tests on 61 crystals, our DFT code and VASP agreed within 0.05 eV on a centre and 1 point on a share nine times in ten, but another choice of orbitals often changes a share by 10 to 60% of itself, and typically moves a centre by 0.1 eV, or by 0.3 for an early metal's d and 0.7 for a metal's p."}, "notes": ["Our DFT code projects the states on free atoms' orbitals, made orthogonal by Löwdin's method, and our own script averages over energy, so counts and shares are approximate.", "A shell's centre is the mean energy of the middle 80% of its filled states, over all its element's atoms, and its marks are the means around their 10% and 90% points. Its count includes its share of the bonds, so a formally empty shell has one too.", "Energies are from the valence-band top, and states are counted down to −17 eV. A shell may have gaps between its marks, so its centre is a mean and needn't be a level. Weight in a distant band can pull a mark far out, and the centre too.", "The shares of the highest filled and the lowest empty state are means over any states that are degenerate with them. Those within 0.3 eV can differ, since a flatter band nearby can outweigh that state.", "The rest of the states lies in shells that aren't named, such as most elements' outer s, or in no orbital, as between the atoms. Most metals' empty p shells aren't projected on, so their neighbours' counts and shares take in part of that weight.", "The empty d shells of Ba and Ca are projected on for the shares, and not for the counts.", "The d shells of Ba and Ca are wide enough to take in part of the neighbours' states, so their weight in the filled states can be too high.", "These states are calculated without spin–orbit coupling, which would split Ba 5p and Sn 5p.", "The remaining notes are on the crystal's structure and ground state.", "The gap in r²SCAN+rVV10 is typically 20 to 30% too narrow, by our tests."], "values": {"filled_shells": {"Ba 5p": {"electrons_per_atom": 6.0, "centre_eV": -12.7, "lower_mark_eV": -13.5, "upper_mark_eV": -11.4}, "Sn 5s": {"electrons_per_atom": 1.9, "centre_eV": -5.13, "lower_mark_eV": -7.8, "upper_mark_eV": -0.3}, "Sn 5p": {"electrons_per_atom": 1.6, "centre_eV": null, "lower_mark_eV": null, "upper_mark_eV": -2.4}, "S 3p": {"electrons_per_atom": 5.2, "centre_eV": -2.22, "lower_mark_eV": -3.6, "upper_mark_eV": -1.2}}, "shares_within_0.3_eV_of_the_valence_band_top_percent": {"S 3p": 57, "Sn 5s": 27, "Ba 5d": 8, "Ca 3d": 3, "the rest": 4}, "shares_within_0.3_eV_of_the_conduction_band_bottom_percent": {"Ba 5d": 71, "Ca 3d": 18, "S 3p": 4, "the rest": 6}, "shares_of_the_highest_filled_state_percent": {"S 3p": 59, "Sn 5s": 29, "Ba 5d": 9, "the rest": 4}, "shares_of_the_lowest_empty_state_percent": {"Ba 5d": 72, "Ca 3d": 20, "S 3p": 2, "the rest": 5}}, "structure": {"cell": {"a": 7.408, "b": 4.292, "c": 7.477, "beta": 109.38}, "sites": [["Ba", "1a", 0, 0, 0], ["Ba", "1f", 0, 0.5, 0.5], ["Ca", "1e", 0.5, 0.5, 0], ["Sn", "1g", 0.5, 0, 0.5], ["S", "2m", 0.2748, 0, 0.7629], ["S", "2n", 0.2722, 0.5, 0.2517]], "relaxed_in": "r²SCAN+rVV10", "starting_structure": "a calculated one from the Alexandria database"}, "ground_state": {"method": "r²SCAN+rVV10", "program": "our DFT code", "energy_above_hull_meV_per_atom": 99, "magnetic_order": "none"}, "notes_on_the_results": {"notes": ["Part of Sn 5p lies far down, among the s bands, which pull its lower mark down to −12.1 eV, and can pull its centre too, which comes out at −3.99 eV, so neither is given as a value.", "The highest energy at which Ba 5p holds most of the states is −12.27 eV, with no empty range between that and the next filled states."]}, "run_times": {"this_property": ["Our DFT code, r²SCAN+rVV10 single point with density of states, 2 runs (8 atoms, 96 k-points, 832-point k-mesh for the density of states): 18 to 24 s each on 16 vCPUs (AMD EPYC).", "Of these, the runs added for the analysis of the shells (methods run: r²SCAN+rVV10) used 4.8 vCPU-minutes.", "Of these, the runs added for the analysis of the band edges (methods run: r²SCAN+rVV10) used 6.4 vCPU-minutes.", "A calculation may also rest on runs that weren't added for it."]}}